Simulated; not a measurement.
{"formula": "Sr3La3Sn4", "space_group": "Amm2", "property": "electric field gradients and quadrupole couplings", "method": {"name": "r²SCAN", "program": "dft", "known_error": "In our tests on 74 crystals, none a known magnet or with a U, 83 quadrupole couplings lay typically 10% from the measured ones, but small ones can be far off, and in four salts with nearly degenerate d orbitals Fe's Mössbauer splittings were mostly 1.6 to 3 times too large."}, "notes": ["The gradients are for atoms at rest. Vzz is the tensor's principal value of largest size. A coupling is the size of eQVzz/h, for the isotope's tabulated quadrupole moment Q (Stone, IAEA, INDC(NDS)-0833, 2021). A site's number counts its element's sites in the structure's order.", "Spin–orbit coupling is left out, which can move the gradients at and beside Sn. In our tests it moved some heavy elements' by next to nothing, and Bi's in Bi₂Se₃ by over half.", "The remaining notes are on the crystal's structure and ground state.", "r²SCAN can give a metal moments that are too large, or that the real one lacks, and can choose the wrong order."], "caution": "Some of these results are doubtful; see the notes after them.", "structure": {"cell": {"a": 4.801, "b": 12.004, "c": 12.173}, "sites": [["Sr", "2a", 0, 0, 0], ["Sr", "4e", 0.5, 0.2482, 0.0766], ["La", "2a", 0, 0, 0.6572], ["La", "4d", 0, 0.1724, 0.3289], ["Sn", "2b", 0.5, 0, 0.2145], ["Sn", "2b", 0.5, 0, 0.452], ["Sn", "4e", 0.5, 0.1228, 0.8221]], "relaxed_in": "r²SCAN", "starting_structure": "a calculated one from the Alexandria database"}, "values": {"sites": {"Sr1": {"Vzz_1e21_V_per_m2": 2.95, "asymmetry": 0.82, "isotope": "87Sr", "quadrupole_coupling_size_MHz": 21.8, "highest_NQR_line_MHz": 3.42}, "Sr2": {"Vzz_1e21_V_per_m2": 5.19, "asymmetry": 0.32, "isotope": "87Sr", "quadrupole_coupling_size_MHz": 38.3, "highest_NQR_line_MHz": 6.33}, "La1": {"Vzz_1e21_V_per_m2": 5.39, "asymmetry": 0.08, "Vzz_axis": "along b", "isotope": "139La", "quadrupole_coupling_size_MHz": 26.9, "highest_NQR_line_MHz": 5.75}, "La2": {"Vzz_1e21_V_per_m2": 9.04, "asymmetry": 0.1, "Vzz_axis": "along c", "isotope": "139La", "quadrupole_coupling_size_MHz": 45.1, "highest_NQR_line_MHz": 9.64}, "Sn1": {"Vzz_1e21_V_per_m2": 19.4, "asymmetry": 0.1}, "Sn2": {"Vzz_1e21_V_per_m2": 17.2, "asymmetry": 0.13}, "Sn3": {"Vzz_1e21_V_per_m2": 18.6, "asymmetry": 0.03}}}, "ground_state": {"method": "r²SCAN", "program": "dft", "energy_above_hull_meV_per_atom": 60, "magnetic_order": "ferromagnetic", "kind_of_order_is_decided_in_this_method": false}, "notes_on_the_results": {"notes": ["The run for the nuclei lost most of the crystal's weak moments, so its values aren't those of the magnetic state.", "At Sr1, Sr2, Sn1, Sn2 and Sn3, a coarser mesh of k-points may change the gradient by up to a quarter, or by 0.04 × 10²¹ V/m² where it is small.", "Where the asymmetry is near 1, Vzz's sign and axis say little.", "The remaining notes are on the crystal's structure and ground state.", "The magnetic order is undecided, since the lowest states are too close to rank with confidence.", "In its magnetic order, a distortion shifts atoms by up to 0.05 Å, which is averaged out in the structure that is given."]}, "run_times": {"this_property": ["r²SCAN single point with electric field gradients, 2 runs (10 atoms, spin-polarised): 7.5 min (560 k-points) and 13 min (1,176 k-points) on 16 vCPUs."]}}